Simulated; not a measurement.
{"formula": "La2Mg3Cu2Al", "space_group": "Cm", "property": "orbital make-up of the electronic states", "method": {"name": "r²SCAN, with Löwdin's projections of the states", "program": "our DFT code", "known_error": "In our tests on 61 crystals, our DFT code and VASP agreed within 0.05 eV on a centre and 1 point on a share nine times in ten, but another choice of orbitals often changes a share by 10 to 60% of itself, and typically moves a centre by 0.1 eV, or by 0.3 for an early metal's d and 0.7 for a metal's p."}, "notes": ["Our DFT code projects the states on free atoms' orbitals, made orthogonal by Löwdin's method, and our own script averages over energy, so counts and shares are approximate.", "A shell's centre is the mean energy of the middle 80% of its filled states, over all its element's atoms, and its marks are the means around their 10% and 90% points. Its count includes its share of the bonds, so a formally empty shell has one too.", "Energies are from the Fermi level, and states are counted down to −12 eV, or −17 for La 5d and Al 3p. A shell may have gaps between its marks, so its centre is a mean and needn't be a level. Weight in a distant band can pull a mark far out, and the centre too.", "Densities of states are of both spins, and are converged to about 5%, except beside narrow peaks and in dips. Those at the Fermi level are averaged over about 0.1 eV, so beside a steep edge they take in its tail.", "The rest of the states lies in shells that aren't named, such as most elements' outer s, or in no orbital, as between the atoms. Most metals' empty p shells aren't projected on, so their neighbours' counts and shares take in part of that weight.", "The d shell of La is wide enough to take in part of the neighbours' states, so its weight in the filled states and at the Fermi level can be too high.", "The f shell of La is empty in the free atom, so its count is mixed in from other states, and its weight in the filled states and at the Fermi level depends much on the projection."], "values": {"filled_shells": {"La 5d": {"electrons_per_atom": 2.8, "centre_eV": -1.86, "lower_mark_eV": -4.4, "upper_mark_eV": -0.2}, "La 4f": {"electrons_per_atom": 0.2, "centre_eV": -1.4, "lower_mark_eV": -3.6, "upper_mark_eV": -0.2}, "Cu 3d": {"electrons_per_atom": 9.7, "centre_eV": -3.43, "lower_mark_eV": -3.8, "upper_mark_eV": -3.0}, "Al 3p": {"electrons_per_atom": 2.7, "centre_eV": -2.23, "lower_mark_eV": -4.6, "upper_mark_eV": -0.6}}, "states_at_the_fermi_level_per_eV_per_atom": 0.64, "mean_states_per_eV_per_atom_in_ranges_from_the_fermi_level": {"−1.5 to 0 eV": 0.53, "−0.3 to 0 eV": 0.55, "0 to 0.3 eV": 0.63, "0 to 1.5 eV": 0.76}, "shares_at_the_fermi_level_percent": {"La 5d": 52, "Al 3p": 10, "La 4f": 4, "Cu 3d": 3, "the rest": 32}, "states_at_the_fermi_level_per_eV_per_atom_of_its_element": {"La 5d": 1.33, "La 4f": 0.11, "Cu 3d": 0.067, "Al 3p": 0.49}}, "structure": {"cell": {"a": 10.259, "b": 4.485, "c": 7.79, "beta": 91.06}, "sites": [["La", "2a", 0, 0, 0], ["La", "2a", 0.115, 0, 0.5151], ["Mg", "2a", 0.4013, 0, 0.3068], ["Mg", "2a", 0.406, 0, 0.7006], ["Mg", "2a", 0.7088, 0, 0.1978], ["Cu", "2a", 0.2788, 0, 0.9872], ["Cu", "2a", 0.824, 0, 0.5202], ["Al", "2a", 0.7094, 0, 0.8104]], "relaxed_in": "r²SCAN", "starting_structure": "a calculated one from the Open Quantum Materials Database"}, "ground_state": {"method": "r²SCAN", "program": "our DFT code", "energy_above_hull_meV_per_atom": 28, "magnetic_order": "none"}, "notes_on_the_results": {"notes": ["Within 1.5 eV of the Fermi level the density of states, per eV and atom and averaged over about 0.1 eV, is highest (1.02) at +1.40 eV. Within 1.5 eV of the Fermi level it is lowest (0.35) at +0.55 eV."]}, "run_times": {"this_property": ["Our DFT code, r²SCAN single point with density of states (8 atoms, 405 k-points, 2,304-point k-mesh for the density of states): 50 s on 16 vCPUs (AMD EPYC)."]}}